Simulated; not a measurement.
{"formula": "LaBi5O9", "space_group": "Cm", "property": "electric field gradients and quadrupole couplings", "method": {"name": "r²SCAN", "program": "dft", "known_error": "In our tests on 74 crystals, 83 quadrupole couplings of various elements lay typically 10% from the measured ones, and within 25% four times in five, though small ones can be far off."}, "notes": ["The gradients are for atoms at rest. Vzz is the tensor's principal value of largest size. A coupling is the size of eQVzz/h, for the isotope's tabulated quadrupole moment Q (Stone, IAEA, INDC(NDS)-0833, 2021, and for Bi arXiv:2503.19488). A site's number counts its element's sites in the structure's order. The gradients are calculated with harder PAW data than usual, which can change the gradients at elements other than Bi by about a tenth.", "Spin–orbit coupling is left out, which can move the gradients at and beside Bi. In our tests it moved some heavy elements' by next to nothing, and Bi's in Bi₂Se₃ by over half.", "The remaining notes are on the crystal's structure and ground state.", "The gap in r²SCAN is typically 20 to 30% too narrow, by our tests."], "caution": "Some of these results are doubtful; see the notes after them.", "structure": {"cell": {"a": 18.819, "b": 3.968, "c": 6.908, "beta": 97.45}, "sites": [["La", "2a", 0, 0, 0], ["Bi", "2a", 0.1577, 0, 0.3979], ["Bi", "2a", 0.3307, 0, 0.0764], ["Bi", "2a", 0.4778, 0, 0.4919], ["Bi", "2a", 0.6626, 0, 0.8857], ["Bi", "2a", 0.8267, 0, 0.6267], ["O", "2a", 0.0484, 0, 0.3526], ["O", "2a", 0.1464, 0, 0.055], ["O", "2a", 0.2764, 0, 0.7711], ["O", "2a", 0.3619, 0, 0.4539], ["O", "2a", 0.4463, 0, 0.1402], ["O", "2a", 0.5516, 0, 0.8506], ["O", "2a", 0.6541, 0, 0.557], ["O", "2a", 0.8605, 0, 0.9573], ["O", "2a", 0.9445, 0, 0.6534]], "relaxed_in": "r²SCAN", "starting_structure": "a calculated one from the Materials Project"}, "values": {"sites": {"La": {"Vzz_1e21_V_per_m2": 6.2, "asymmetry": 0.2, "isotope": "139La", "quadrupole_coupling_size_MHz": 30.9, "highest_NQR_line_MHz": 6.59}, "Bi1": {"Vzz_1e21_V_per_m2": -71.3, "asymmetry": 0.15, "Vzz_axis": "towards a neighbouring O", "isotope": "209Bi", "quadrupole_coupling_size_MHz": 727, "highest_NQR_line_MHz": 121}, "Bi2": {"Vzz_1e21_V_per_m2": 33.9, "asymmetry": 0.88, "Vzz_axis": "along b", "isotope": "209Bi", "quadrupole_coupling_size_MHz": 346, "highest_NQR_line_MHz": 53.9}, "Bi3": {"Vzz_1e21_V_per_m2": -54.3, "asymmetry": 0.07, "Vzz_axis": "towards a neighbouring O", "isotope": "209Bi", "quadrupole_coupling_size_MHz": 554, "highest_NQR_line_MHz": 92.3}, "Bi4": {"Vzz_1e21_V_per_m2": -62.5, "asymmetry": 0.23, "Vzz_axis": "towards a neighbouring O", "isotope": "209Bi", "quadrupole_coupling_size_MHz": 638, "highest_NQR_line_MHz": 106}, "Bi5": {"Vzz_1e21_V_per_m2": -27.9, "asymmetry": 0.19, "Vzz_axis": "at 19° to its shortest bond (to O)", "isotope": "209Bi", "quadrupole_coupling_size_MHz": 284, "highest_NQR_line_MHz": 47.2}, "O1": {"Vzz_1e21_V_per_m2": 7.76, "asymmetry": 0.27, "isotope": "17O", "quadrupole_coupling_size_MHz": 4.8, "highest_NQR_line_MHz": 1.42}, "O2": {"Vzz_1e21_V_per_m2": -7.35, "asymmetry": 0.06, "isotope": "17O", "quadrupole_coupling_size_MHz": 4.55, "highest_NQR_line_MHz": 1.36}, "O3": {"Vzz_1e21_V_per_m2": 2.0, "asymmetry": 0.2, "isotope": "17O", "quadrupole_coupling_size_MHz": 1.24, "highest_NQR_line_MHz": 0.369}, "O4": {"Vzz_1e21_V_per_m2": 2.92, "asymmetry": 0.84, "isotope": "17O", "quadrupole_coupling_size_MHz": 1.81, "highest_NQR_line_MHz": 0.491}, "O5": {"Vzz_1e21_V_per_m2": 5.97, "asymmetry": 0.68, "isotope": "17O", "quadrupole_coupling_size_MHz": 3.69, "highest_NQR_line_MHz": 1.03}, "O6": {"Vzz_1e21_V_per_m2": 7.31, "asymmetry": 0.26, "isotope": "17O", "quadrupole_coupling_size_MHz": 4.53, "highest_NQR_line_MHz": 1.34}, "O7": {"Vzz_1e21_V_per_m2": -9.51, "asymmetry": 0.03, "isotope": "17O", "quadrupole_coupling_size_MHz": 5.89, "highest_NQR_line_MHz": 1.77}, "O8": {"Vzz_1e21_V_per_m2": -6.33, "asymmetry": 0.03, "isotope": "17O", "quadrupole_coupling_size_MHz": 3.92, "highest_NQR_line_MHz": 1.17}, "O9": {"Vzz_1e21_V_per_m2": -4.44, "asymmetry": 0.77, "isotope": "17O", "quadrupole_coupling_size_MHz": 2.75, "highest_NQR_line_MHz": 0.754}}}, "ground_state": {"method": "r²SCAN", "program": "dft", "energy_above_hull_meV_per_atom": 77, "magnetic_order": "none"}, "notes_on_the_results": {"notes": ["By Löwdin's projections, Bi1's p orbital along the axis of Vzz holds 0.68 electrons, and the two across it 0.56 each on average; Bi3's p orbital along the axis of Vzz holds 0.59 electrons, and the two across it 0.50 each on average; Bi4's p orbital along the axis of Vzz holds 0.67 electrons, and the two across it 0.56 each on average. These counts move charge from anions to cations, so they compare only between sites with like neighbours, and to about 0.03 electron. In our tests an imbalance of under 0.2 electron followed the gradient poorly.", "Where the asymmetry is near 1, Vzz's sign and axis say little.", "The remaining notes are on the crystal's structure and ground state.", "The crystal's relaxation moved far from the starting structure."]}, "run_times": {"this_property": ["r²SCAN single point with electric field gradients (15 atoms, 160 k-points, 800 eV cutoff): 23 s on 16 vCPUs (AMD EPYC).", "r²SCAN single point (15 atoms, 160 k-points): 17 s on 16 vCPUs (AMD EPYC).", "Together these used 11 vCPU-minutes."]}}